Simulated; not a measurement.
{"material": "amorphous Hf₇₈W₂₂ oxide", "nominal_atomic_percent": {"Hf": 24.22, "O": 68.94, "W": 6.83}, "how_its_cells_were_made": "The learned potential PET-MAD-S 1.6 cooled 6 melts of about 102 atoms (starting temperature 4200 to 4500 K) at 92 to 99 K/ps, with its pressure corrected to DFT's, to 45% of their starting temperature, and then to 300 K in a few ps. VASP, in r²SCAN+rVV10 without spin, then relaxed each glass's atoms and volume at 0 K. Springs kept the hot anions from pairing. So fast a quench leaves more disorder than a real glass has, and the composition may really crystallise or unmix.", "cell": "Number 5 of 6. One cell's values scatter about the glass's.", "atoms_in_the_cell": {"Hf": 25, "O": 71, "W": 7}, "structure": {"method": "A learned potential's quench, last relaxed in r²SCAN+rVV10 by our DFT code.", "cubic_cell_side_angstrom": 10.973, "positions_angstrom": {"Hf": [[8.34, 0.8, 0.7], [7.76, 2.25, 7.85], [10.25, 8.2, 9.47], [10.57, 5.14, 4.42], [2.21, 10.11, 8.72], [3.95, 9.73, 2.89], [2.9, 2.03, 3.82], [4.09, 1.63, 7.41], [2.91, 8.0, 0.35], [8.76, 10.12, 3.6], [9.98, 10.38, 6.86], [10.85, 2.49, 6.17], [9.14, 4.97, 8.92], [8.43, 7.29, 6.05], [0.54, 10.14, 0.91], [5.45, 7.02, 4.94], [10.86, 1.78, 9.77], [6.24, 2.83, 10.48], [3.69, 7.05, 8.05], [10.84, 1.51, 2.93], [8.21, 8.25, 1.09], [6.75, 10.09, 6.62], [8.38, 3.34, 2.83], [5.21, 10.2, 10.36], [7.02, 7.85, 8.89]], "O": [[7.75, 10.17, 1.78], [6.4, 0.8, 10.84], [2.65, 6.57, 9.77], [7.72, 2.71, 0.97], [9.52, 3.36, 4.6], [9.04, 5.27, 2.76], [2.59, 10.92, 4.31], [3.46, 3.0, 2.15], [4.23, 3.75, 7.17], [8.82, 8.75, 7.97], [2.61, 3.89, 9.16], [10.39, 3.3, 2.06], [5.39, 6.76, 8.94], [6.07, 9.73, 8.49], [10.4, 1.01, 0.73], [9.27, 3.48, 7.34], [3.72, 0.31, 0.66], [7.25, 6.27, 4.89], [8.11, 6.24, 7.73], [4.76, 0.63, 3.29], [6.62, 6.91, 1.51], [4.08, 6.22, 6.22], [2.95, 4.18, 4.62], [1.74, 1.09, 2.12], [0.69, 4.4, 5.94], [8.19, 0.34, 7.33], [6.87, 2.29, 6.0], [2.14, 9.18, 1.84], [2.4, 0.08, 6.86], [10.62, 10.38, 2.76], [8.68, 8.26, 3.05], [4.3, 2.16, 5.24], [5.16, 0.23, 6.31], [1.09, 8.59, 10.52], [8.78, 1.28, 2.81], [0.03, 3.8, 9.13], [5.85, 2.03, 8.51], [2.96, 8.45, 4.46], [2.1, 2.61, 6.82], [5.35, 8.6, 3.74], [0.27, 9.46, 8.18], [6.36, 8.09, 6.52], [8.52, 7.14, 10.12], [3.62, 8.9, 9.61], [0.44, 9.37, 5.52], [9.67, 9.5, 0.06], [7.02, 10.97, 4.58], [0.7, 5.55, 2.86], [3.76, 0.44, 9.0], [10.83, 6.33, 8.93], [10.82, 1.17, 7.79], [6.5, 2.78, 3.46], [8.62, 9.34, 5.56], [4.23, 2.74, 10.61], [6.77, 8.89, 10.66], [10.16, 6.69, 5.45], [4.56, 9.0, 1.06], [3.67, 6.36, 1.26], [1.15, 0.16, 10.11], [2.07, 5.75, 7.55], [5.76, 4.35, 0.87], [1.03, 2.32, 4.36], [1.5, 2.53, 10.91], [10.14, 7.08, 1.1], [10.13, 0.74, 5.24], [1.07, 5.2, 0.27], [9.45, 4.72, 0.0], [7.45, 3.87, 9.25], [2.78, 8.64, 7.15], [8.83, 1.54, 9.69], [5.12, 5.5, 3.5]], "W": [[2.18, 9.62, 5.57], [10.47, 5.35, 1.38], [5.29, 5.79, 1.77], [3.0, 1.98, 0.71], [1.44, 5.1, 9.42], [2.73, 4.36, 6.37], [5.96, 1.51, 4.62]]}}, "density": {"method": "The volume that VASP's r²SCAN+rVV10 gave after the learned potential's quench.", "known_error": "It was 4% from the measured density (root mean square) in 45 oxide glasses and dense films.", "g_per_cm3": 8.65}, "thermal_conductivity": {"method": "Calculated by the harmonic theory of Allen and Feldman, in r²SCAN+rVV10 without spin, by our plane-wave PAW DFT code. That relaxed the cell's atoms again at its volume, to 0.003 eV/Å, and found its force constants by perturbation theory, at 500 eV and Γ. They were interpolated to 4×4×4 wavevectors, with the long-ranged forces of the Born charges. A mode's diffusivity sums its couplings to the others by the heat flux, and we gave that sum's delta function a Gaussian's standard deviation of 1.1 meV, which is four spacings of the lower half of the modes. The modes have Bose–Einstein statistics, and the structure is frozen at every temperature. Anharmonicity, the long free paths of sound waves, any electrons' heat and a film's interfaces are left out.", "known_error": "It usually reads low, and it failed its check on films. For about 55 bulk oxide glasses at room temperature, it gave a median 0.8 of the measured value, and 0.65 to 1.1 for eight in ten. About a quarter of those were measured as diffusivities, which we multiplied by our own heat capacities. For 19 oxide and nitride films the median was 0.8 too, but that range was 0.5 to 1.6, and it predicted the changes between one laboratory's films no better than assuming none. In–Zn and In–Ga–Zn oxides read 0.45 to 0.75, and no oxide of Hf or Zr could be checked. Other temperatures are nearly unchecked, and the cold values can be much lower still, as Si₃N₄'s was at 100 K.", "at_300_k_w_per_m_k": 0.722, "along_x_y_and_z_at_300_k_w_per_m_k": [0.681, 0.669, 0.817], "by_temperature_w_per_m_k": {"100 K": 0.361, "150 K": 0.492, "200 K": 0.593, "250 K": 0.668, "300 K": 0.722, "400 K": 0.792, "500 K": 0.831, "600 K": 0.855}}, "dielectric_response": {"method": "Perturbation theory in r²SCAN+rVV10 by our DFT code, on a shifted 2×2×2 mesh, with the ions' part from the harmonic modes at Γ. One soft mode can dominate that part in a cell.", "known_error": "These weren't themselves checked against measurements. In 356 oxide cells both constants were a median 2% above those of a method in VASP, whose static constant erred by about 25% against measured oxides. That one was 1.6 to 1.8 times too high for five of nine films with much La or Zr, and only 0.4 to 0.6 of the four highest measured constants, those of Nb₂O₅, SrTa₂O₆, LaLuO₃ and a bismuth borate.", "electronic_dielectric_constant": 4.3, "static_dielectric_constant": 17.3, "mean_born_charges_e": {"Hf": 5.02, "O": -2.35, "W": 5.92}}, "run_times": ["r²SCAN+rVV10 relaxation, perturbation theory with a field and Allen–Feldman sums in our DFT code (103 atoms): 887 s on 16 vCPUs (AMD EPYC)."]}